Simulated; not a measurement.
{"formula": "Tl2UNpS6", "space_group": "P2_1/c", "property": "Mössbauer parameters", "of": {"nucleus": "237Np"}, "method": {"name": "r²SCAN+rVV10", "program": "dft", "known_error": "In our tests its isomer shifts missed 6 measured ones by 6 mm/s on average, of a range of 92."}, "notes": ["The parameters are for atoms at rest. They are calculated with harder PAW data than usual. Velocities are for the γ ray of 59.54 keV. The coupling is eQVzz, for the ground level's tabulated quadrupole moment Q of +3886 mb (Stone, IAEA, INDC(NDS)-0833, 2021).", "The isomer shift is against NpAl₂, from the density at the nucleus by a straight line that is fitted to the measured shifts of 6 sites. So few sites, of which only one is in a metal, make the known error itself unsure. The one of Np(VI) was missed by 16 mm/s when it was left out of the fit. We haven't compared this nucleus's calculated couplings with measured ones.", "Spin–orbit coupling is left out, which can move the gradients at and beside Tl, U and Np. In our tests it moved some heavy elements' by next to nothing, and Bi's in Bi₂Se₃ by over half.", "The gradients are those of the magnetic state, whose order, uneven filling of the orbitals or slight distortion can give a site a gradient or an asymmetry that the structure's symmetry forbids.", "The remaining notes are on the crystal's structure and ground state.", "A partly filled 5f shell has several states in r²SCAN, and a calculation can end in one that is up to 0.1 eV per atom above the lowest, with another gap and another ranking of the magnetic orders.", "The ground state's moments on neptunium are the spins alone, without the orbital moments that spin–orbit coupling brings. The real moments on neptunium, and their order, may be quite different, or they may vanish.", "r²SCAN puts the filled 5f levels of neptunium too high and the empty ones too low, so the real gap may be much wider than r²SCAN's.", "The ground state's two gaps alone don't show whether spin–orbit coupling has inverted the bands.", "With spin–orbit coupling a gap in r²SCAN+rVV10 is usually too narrow, unless the bands are inverted, so it needn't be nearer the real one than the gap without.", "r²SCAN+rVV10 can choose the wrong magnetic order, or give one to a crystal that really has none."], "structure": {"cell": {"a": 7.196, "b": 7.188, "c": 12.504, "beta": 125.19}, "sites": [["Tl", "4e", 0.2461, 0.0378, 0.7506], ["U", "2a", 0, 0, 0], ["Np", "2d", 0.5, 0, 0.5], ["S", "4e", 0.1664, 0.2128, 0.4656], ["S", "4e", 0.2514, 0.7018, 0.4653], ["S", "4e", 0.3135, 0.005, 0.2443]], "relaxed_in": "r²SCAN+rVV10", "starting_structure": "a calculated one from the Alexandria database"}, "values": {"sites": {"Np": {"isomer_shift_mm_per_s": -5, "quadrupole_coupling_mm_per_s": null}}}, "ground_state": {"method": "r²SCAN+rVV10", "program": "dft", "energy_above_hull_meV_per_atom": 89, "magnetic_order": "ferromagnetic"}, "notes_on_the_results": {"notes": ["At Np the calculation gives a quadrupole coupling eQVzz of +5.73 mm/s, from Vzz = +2.93 at 52° to its shortest bond (to S) and η = 0.14, with Vzz in 10²¹ V/m².", "No quadrupole coupling is given as a value, since the f shell may be partly filled, and this calculation can't be relied on for which of its orbitals are filled.", "No hyperfine field is given, since at Np it usually comes mostly from the 5f electrons' orbital moment, which needs spin–orbit coupling."]}, "run_times": {"this_property": ["r²SCAN+rVV10 single point with electric field gradients (20 atoms, 72 k-points, spin-polarised, 800 eV cutoff): 7.5 min on 16 vCPUs (Intel Xeon)."]}}